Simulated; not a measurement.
{"title": "A matched pair for the selective deposition of HfO₂: Hf(NMe₂)₄, with aniline as the inhibitor, on oxidised Cu and on HfO₂", "precursor": "Hf(NMe₂)₄ [tetrakis(dimethylamido)hafnium]", "inhibitor": "aniline", "co-reactant": "H₂O [water]", "series": ["Selective deposition: Hf(NMe₂)₄ [tetrakis(dimethylamido)hafnium], after aniline, on two surfaces. The first is each member in turn, and the second is amorphous HfO₂ with 6.7 OH per nm²", "Selective deposition: Hf(NMe₂)₄ [tetrakis(dimethylamido)hafnium], after each inhibitor, on two surfaces. The first is Cu₂O(100) with 5.6 bridging OH per nm² (a model of copper's native oxide), and the second is amorphous HfO₂ with 6.7 OH per nm²"], "method": "Plane-wave PAW DFT, on periodic slabs. Learned potentials quenched any glass and proposed the poses and paths, and r²SCAN+rVV10 refined the lowest, so it gives the structures, bond lengths and charges. The other functionals' energies are single points on those structures, with hybrids only where the slab has a gap. A lower pose or path may exist, and only a few sorts of first reaction were searched. On a layer those were up to three sorts at what is left of the surface, and one attack on the inhibitor.", "known_errors": "Such calculations failed our test of whether they predict a measured selectivity. A kinetic rule, which we fixed beforehand, turned their energies into a call of growth on one surface, on the other, or with no selectivity. It was right for 22 of 50 published cases (44%), where always saying “no selectivity” is right for 25. Of the 25 selective cases it got 6 and had 3 backwards, and it called 9 of the other 25 selective. Where all the functionals agreed it was right for 19 of 38. On 24 further cases it got 11, as does that same guess. This tests the slabs, the energies and that rule together, and says nothing of any one energy's accuracy. The simpler comparisons of rates that are given here weren't tested themselves, and neither they nor the methods' agreement should be read as a forecast of whether or where a film grows. Each surface is one small, ideal patch, which is taken to stay as it is. A rate is that of the most reactive site that was found, however scarce, so a face with few such sites can seem as reactive as one with many. Steps, grain boundaries, dirt, later reactions, the precursor's decomposition in the gas and the growth of nuclei are left out, so a ratio of first steps' rates isn't a film's selectivity. This method's transition states missed our check against measurements: r²SCAN+rVV10 put 18 of 19, mostly of small molecules on silicon and metals, lower against the gas than experiments do, and was off by 0.38 eV on average (76% of their mean size, or 3.7 decades in a rate at 250 °C), and rev-vdW-DF2 by 0.30 eV (59%). A second check judged r²SCAN+rVV10's mean errors by pass marks that we fixed beforehand. Its measurements are mostly of small molecules, and its desorptions mostly of weakly bound ones, near 200 K. The 55 free-energy barriers to desorption from metals were 22% off, mostly too high, which passes, but is no better than guessing one value for all (rev-vdW-DF2 was 30% off, mostly too low, and misses). Without Au and Ag r²SCAN+rVV10's error is 32%, which would miss. The 31 on bare oxides and graphite were 18% off, which passes (rev-vdW-DF2 was 29% off, and misses). The 20 prefactors of desorption were 1.5 decades off, mostly too high, which only just passes, but is no better than guessing one value for all. The 16 free-energy barriers to a first reaction on metals were 26% off, mostly too low, which misses (rev-vdW-DF2 was 26% off, mostly too low, and misses). The 14 free-energy barriers to a layer's decomposition on metals were 51% off, mostly too high, which misses, and is no better than guessing one value for all (rev-vdW-DF2 was 50% off, and misses). The worst was four times too high, in a perfect layer that left its fragments no free site, and 3 more layers gave no value. The 10 chances that a precursor reacts at a collision were 4.2 decades off, too high in 8, which misses, and is no better than guessing one value for all (rev-vdW-DF2 was 4.0 decades off, too high in 8, and misses). About half of those references are our estimates from the dose that saturates a face, whereas the calculation is for its best site. The 12 chances that H₂ or CH₄ reacts at a collision with a metal were 1.6 decades off, too high in 12, which passes (rev-vdW-DF2 was 1.0 decades off, too high in 10, and passes). The 43 full layers' densities were 27% off, which misses. On metals the outcome was right for 42 of 43 molecules that react on heating, and 18 of 27 that leave whole, which misses. Another 5 of its slowest cases hadn't ended. No rate was checked for a precursor of Mo, Ru or Hf, on a native oxide, or for any precursor on a layer.", "definitions": "Energies are electronic ones, in eV, with no zero-point term. A binding energy, a top and a reaction energy count from the surface and the molecule apart, and are negative where they lie lower. A reaction's top is its highest saddle, or what stands in for one, and its products may lie higher still. Its barrier is that top above the whole molecule's bound state, as it's given. No barrier was searched between that state and the gas or a path's start, so the desorption barrier is taken as the binding's size. A reaction's values are those of the site where its path was followed, and its product may lie lower at another. A table of the fastest reaction's rates takes each method's own fastest at each temperature. But on a layer each reaction's way in from the gas was followed too, and gives the top where it's the harder step. A layer's loss counts from the intact layer, with any co-reactant apart. It's that of one of the better-held molecules, so a weaker one may go sooner, and the last ones later. A method that has no value for it is given r²SCAN+rVV10's in the fates. Those and the uptakes are a freshly dosed layer's, before any co-reactant. A star marks what is bound to the surface, and ·H a molecule or ligand that has taken up a hydrogen.", "rates": {"about": "Rates are by transition-state theory, from each named method's energies on r²SCAN+rVV10's structures, with a value for each temperature. The spread is the range of the methods' logarithms. rev-vdW-DF2 and optB88-vdW are close kin, so their agreement shows little. Gases are ideal, with their translation, rigid rotation, symmetry number and spin. Calculated vibrations are r²SCAN+rVV10's harmonic ones, of the whole molecule and of the surface's light atoms that it engages. A small imaginary one counts as real, and any under 50 cm⁻¹ is raised to that. Estimated vibrations come from a rule of ours, which turns a gas's rigid motions into soft vibrations and is fitted to calculated ones, so their prefactors are only typical ones. On 919 calculated states, most of them outside that fit, it misses the free energy's thermal part by 12% on average (about 13-fold in a rate at 280 °C), and by far more with bulky ligands, so it's shifted to match a like calculated state where there is one. For a bulky precursor that is bonded or reacting on an insulator's layer, that shift instead comes from fits of ours to how tightly its structure is held, made on about 4,000 calculated states. With each face left out in turn, they miss those states' thermal part by 5% on average (about threefold in a rate at 250 °C). They're less sure in the most crowded states, and at a top that is no saddle. Every site is taken to cover 0.2 nm², to match the calculated one, to ignore its neighbours and to trap each molecule that strikes it while it's empty. Desorption follows from that by detailed balance. “At once” marks a constant over kT/h, about 10¹³ s⁻¹, where this theory fails and no spread is given. A reaction's rate is how fast an unreacted site is converted for good, if that were its only reaction. A product can fall back until its by-product leaves, or until a further step uses it up, which is assumed to take a second. Only the time that a site spends unreacted is counted, so a rate can exceed that step's. A layer's group that leaves as a molecule counts as lost only once it's in the gas. The rate includes the wait for a molecule, so it can't exceed the collisions, and methods that all reach that limit may still differ on the barrier. Tunnelling, other conformers and a weakly bound molecule's free gliding are left out, so the spread isn't the whole error. These are single steps on an ideal face, and not rates of growth.", "celsius": [150, 250, 350], "pressures_Pa": {"precursor": 10, "inhibitor": 100, "co-reactant": 100}}, "surfaces": {"oxidised Cu": {"is": "Cu₂O(100) with 5.6 bridging OH per nm² (a model of copper's native oxide)", "note": "A real native oxide is disordered, can have Cu(II) at its top, and has the metal beneath it. This slab has none of those, and no Cu that lacks a bond.", "slab's_band_edges_from_the_vacuum_eV": {"r²SCAN+rVV10": {"highest_filled": -4.16, "lowest_empty": -3.0}, "HSE06-D3(BJ)": {"highest_filled": -4.9, "lowest_empty": -2.51}}}, "HfO₂": {"is": "amorphous HfO₂ with 6.7 OH per nm²", "note": "This is one patch of 1.2 nm² of one glass, whose sites differ from each other and from other patches'.", "slab's_band_edges_from_the_vacuum_eV": {"r²SCAN+rVV10": {"highest_filled": -5.69, "lowest_empty": -1.4}, "HSE06-D3(BJ)": {"highest_filled": -6.39, "lowest_empty": -1.07}}}}, "precursor_on_the_clean_surfaces": {"HfO₂": {"cell": "1.19 nm², 105 atoms before the gas, 1×1 k-points and 540 eV", "doubts": ["Some of these results are doubtful; see the notes after them."], "whole_molecule": {"held_by": "1 bond between its Hf and the face's O, 1 bond between its N and the face's Hf and 1 hydrogen bond between its N and the face's H", "shortest_distances_Å": {"its Hf to the face's O": 2.13, "its N to the face's Hf": 2.33, "its N to the face's H": 1.88}, "its_most_stretched_bond": "Hf–N, by 11%", "bader_charge_of_the_bound_molecule_e": 0.07, "binding_energy_eV": {"r²SCAN+rVV10": -2.19, "rev-vdW-DF2": -1.83, "optB88-vdW": -2.14, "HSE06-D3(BJ)": -2.18, "ωB97M-V": -2.24, "spread": "0.41 eV (19%)"}, "vibrations": "calculated", "desorption": {"log10_rate_constant_per_second": {"r²SCAN+rVV10": [-2.5, 2.2, 5.5], "rev-vdW-DF2": [5.7, 8.3], "optB88-vdW": [-1.9, 2.7, 5.9], "HSE06-D3(BJ)": [-2.4, 2.3, 5.5], "ωB97M-V": [-3.2, 5.0]}}}, "fastest_reaction_by_r²SCAN+rVV10_at_250_C": {"equation": "O–H* + Hf(NMe₂)₄ → O–Hf(NMe₂)₃* + HNMe₂", "doubts": ["Some of these results are doubtful; see the notes after them."], "sort": "exchange of its NMe₂ with the face's O–H", "lengths_at_its_top_Å": {"O–H, parting": 1.1, "Hf–O, forming": 2.56}, "desorption_barrier_of_the_by_product_eV": {"r²SCAN+rVV10": 1.08, "rev-vdW-DF2": 0.94, "optB88-vdW": 1.08, "HSE06-D3(BJ)": 0.92, "ωB97M-V": 1.17, "spread": "0.25 eV (23%)"}, "vibrations": "calculated and estimated", "notes_on_the_results": {"doubts": ["Another proposed path, which might be lower, came to nothing in DFT."]}}, "other_reactions": [{"equation": "Hf(NMe₂)₄ → HfC₈H₂₄N₄(H)*, with what it took from the face in brackets", "no_result": "DFT followed it, but its top, its product or its rate was unsound, so its values are left out. As calculated it wasn't clearly faster than those that are given, though it might be."}, {"equation": "Hf(NMe₂)₄ → Hf(NMe₂)₃* + NMe₂*", "no_result": "DFT followed it, but its top, its product or its rate was unsound, so its values are left out. As calculated it wasn't clearly faster than those that are given, though it might be."}], "notes_on_the_results": {"doubts": ["The face has rearranged under the bound molecule, in that 1 of its Hf–O bonds parted. The binding includes that, and no barrier to it was searched for."]}}, "oxidised Cu": "It isn't given here."}, "inhibitor_on_the_clean_surfaces": {"oxidised Cu": {"cell": "1.43 nm², 120 atoms before the gas, 1×1 k-points and 540 eV", "whole_molecule": {"held_by": "1 hydrogen bond between its N and the face's H and 1 hydrogen bond between its H and the face's O", "shortest_distances_Å": {"its N to the face's H": 1.93, "its H to the face's O": 2.15}, "bader_charge_of_the_bound_molecule_e": 0.03, "binding_energy_eV": {"r²SCAN+rVV10": -0.91, "rev-vdW-DF2": -0.76, "optB88-vdW": -0.91, "HSE06-D3(BJ)": -0.97, "spread": "0.21 eV (23%)"}, "vibrations": "calculated", "desorption": {"log10_prefactor_per_second_at_250_C": 17.4, "log10_rate_constant_per_second": {"r²SCAN+rVV10": [7.9, 9.7, 10.9], "rev-vdW-DF2": [9.6, 11.1, 12.1], "optB88-vdW": [7.9, 9.7, 10.9], "HSE06-D3(BJ)": [7.2, 9.1, 10.5], "spread": [2.4, 2.0, 1.6]}}}, "fastest_reaction_by_r²SCAN+rVV10_at_250_C": {"equation": "OH* + aniline → NHPh* + H₂O", "sort": "condensation of its N–H with the face's O–H group", "lengths_at_its_top_Å": {"N–H, parting": 1.35, "H–O, forming": 1.15, "Cu–N, forming": 1.93}, "reaction_energy_with_the_by_product_in_the_gas_eV": {"r²SCAN+rVV10": -0.31, "rev-vdW-DF2": -0.23, "optB88-vdW": -0.32, "HSE06-D3(BJ)": -0.48, "spread": "0.25 eV (81%)"}, "desorption_barrier_of_the_by_product_eV": {"r²SCAN+rVV10": 0.61, "rev-vdW-DF2": 0.49, "optB88-vdW": 0.53, "HSE06-D3(BJ)": 0.52, "spread": "0.12 eV (20%)"}, "vibrations": "calculated", "log10_prefactor_per_second_at_250_C": 12.3}, "other_reactions": [{"equation": "aniline → NHPh* + H*, by N–H scission", "r²SCAN+rVV10": {"reaction_energy_eV": -0.92}, "notes_on_the_results": {"doubts": ["At 250 °C its product mostly falls back."]}}]}, "HfO₂": {"cell": "1.19 nm², 105 atoms before the gas, 1×1 k-points and 540 eV", "whole_molecule": {"held_by": "1 bond between its N and the face's Hf and 1 hydrogen bond between its H and the face's O", "shortest_distances_Å": {"its N to the face's Hf": 2.45, "its H to the face's O": 1.93}, "bader_charge_of_the_bound_molecule_e": 0.05, "binding_energy_eV": {"r²SCAN+rVV10": -1.4, "rev-vdW-DF2": -1.18, "optB88-vdW": -1.42, "HSE06-D3(BJ)": -1.54}, "vibrations": "calculated", "desorption": {"log10_prefactor_per_second_at_250_C": 18.3, "log10_rate_constant_per_second": {"r²SCAN+rVV10": [3.1, 6.0, 8.0], "rev-vdW-DF2": [5.7, 8.1, 9.7], "optB88-vdW": [2.8, 5.8, 7.8], "HSE06-D3(BJ)": [1.4, 4.7, 6.9], "ωB97M-V": [1.9, 5.1, 7.2], "spread": [3.4, 2.8]}}}, "fastest_reaction_by_r²SCAN+rVV10_at_250_C": {"equation": "OH* + aniline → NHPh* + H₂O", "sort": "condensation of its N–H with the face's O–H group", "lengths_at_its_top_Å": {"N–H, parting": 1.44, "H–O, forming": 1.11, "Hf–N, forming": 2.28}, "reaction_energy_with_the_by_product_in_the_gas_eV": {"r²SCAN+rVV10": 0.28, "rev-vdW-DF2": 0.39, "optB88-vdW": 0.29, "HSE06-D3(BJ)": 0.1, "ωB97M-V": 0.25, "spread": "0.29 eV (104%)"}, "desorption_barrier_of_the_by_product_eV": {"r²SCAN+rVV10": 0.63, "rev-vdW-DF2": 0.58, "optB88-vdW": 0.65, "HSE06-D3(BJ)": 0.58, "ωB97M-V": 0.6, "spread": "0.07 eV (11%)"}, "vibrations": "calculated", "log10_prefactor_per_second_at_250_C": 13.2}, "other_reactions": [{"equation": "aniline → aniline*, which only swaps a proton with the face", "doubts": ["Some of these results are doubtful; see the notes after them."], "r²SCAN+rVV10": {"reaction_energy_eV": -1.37}, "notes_on_the_results": {"doubts": ["At 250 °C its product mostly falls back.", "Its saddle is very loose, or another motion's.", "Bonds other than its own changed too, and the energies include that.", "Its product is the whole molecule again, so its energy is no scission's, and its rate is only that of the swap."]}}]}}, "inhibitor_layers": {"oxidised Cu": {"form": "a layer of C₆H₆N from aniline, held by N–Cu bonds, in place of some of the face's OH (aniline + OH* → C₆H₆N* + H₂O)", "molecules_in_the_cell": 6, "molecules_per_nm2": 4.2, "height_Å": 4.6, "bonds_to_the_face": {"N–Cu": {"for_each_molecule": 2.0, "mean_Å": 1.89}}, "share_of_the_face_hidden_from_above": 0.95, "widest_opening_from_above_Å": 1.1, "widest_opening_with_one_missing_Å": 2.6, "face's_protons_left_in_the_cell": {"O–H": 2}, "energy_of_adding_the_first_eV": {"r²SCAN+rVV10": -0.31, "rev-vdW-DF2": -0.23, "optB88-vdW": -0.31, "HSE06-D3(BJ)": -0.48, "spread": "0.25 eV (81%)"}, "loss_by_heat": {"equation": "C₆H₆N* + H* → aniline", "doubts": ["The step C₆H₆N* + H* → aniline uses up a cell's 2 remaining acidic H, so by itself it can take at most 2 of its 6 molecules, and only thins the layer.", "Some of these results are doubtful; see the notes after them."], "note": "In r²SCAN+rVV10 its top is crossed far faster than this, and the rate is set by the escape of what leaves.", "reaction_energy_with_the_by_product_adsorbed_eV": {"r²SCAN+rVV10": 1.37, "rev-vdW-DF2": 1.28, "optB88-vdW": 1.32, "HSE06-D3(BJ)": 2.01, "spread": "0.73 eV (53%)"}, "reaction_energy_with_the_by_product_in_the_gas_eV": {"r²SCAN+rVV10": 3.2, "rev-vdW-DF2": 2.89, "optB88-vdW": 3.17, "HSE06-D3(BJ)": 4.08, "spread": "1.19 eV (37%)"}, "vibrations": "calculated", "log10_rate_per_molecule_per_second": {"r²SCAN+rVV10": [-18.6, -11.4, -6.6], "rev-vdW-DF2": [-14.9, -4.2], "optB88-vdW": [-18.2, -11.1, -6.4], "HSE06-D3(BJ)": [-29.0, -19.9, -13.8]}, "notes_on_the_results": {"doubts": ["A stretch of its way has no located saddle, and a higher one may lie there."]}}, "loss_by_H₂O": {"equation": "C₆H₆N* + H₂O → aniline + OH*", "doubts": ["Where a top has no imaginary vibration, its softest one is taken as the reaction's.", "Some of these results are doubtful; see the notes after them."], "reaction_energy_with_the_by_product_in_the_gas_eV": {"r²SCAN+rVV10": 0.57, "rev-vdW-DF2": 0.52, "optB88-vdW": 0.68, "HSE06-D3(BJ)": 0.76, "spread": "0.24 eV (42%)"}, "vibrations": "calculated", "log10_rate_per_molecule_per_second": {"r²SCAN+rVV10": [-8.3, -6.3, -5.0], "rev-vdW-DF2": [-8.8, -6.8, -5.4], "optB88-vdW": [-8.4, -6.4, -5.1], "HSE06-D3(BJ)": [-11.2, -8.7, -6.9], "spread": [2.9, 2.4, 1.9]}, "notes_on_the_results": {"doubts": ["A stretch of its way has no located saddle, and a higher one may lie there.", "Its top has no imaginary vibration among the atoms that were moved, so it's very flat, or needs more of the face to move."]}}}, "HfO₂": {"form": "a layer of C₆H₆N from aniline, held by N–Hf bonds, in place of some of the face's OH (aniline + OH* → C₆H₆N* + H₂O)", "molecules_in_the_cell": 5, "molecules_per_nm2": 4.2, "height_Å": 4.2, "bonds_to_the_face": {"N–Hf": {"for_each_molecule": 1.6, "mean_Å": 2.26}}, "share_of_the_face_hidden_from_above": 0.95, "widest_opening_from_above_Å": 1.2, "widest_opening_with_one_missing_Å": 2.3, "face's_protons_left_in_the_cell": {"O–H": 3}, "energy_of_adding_the_first_eV": {"r²SCAN+rVV10": 0.23, "rev-vdW-DF2": 0.34, "optB88-vdW": 0.24, "HSE06-D3(BJ)": 0.04, "ωB97M-V": 0.19, "spread": "0.30 eV (130%)"}, "loss_by_heat": {"equation": "C₆H₆N* + H* → aniline", "doubts": ["Some of these results are doubtful; see the notes after them."], "reaction_energy_with_the_by_product_in_the_gas_eV": {"r²SCAN+rVV10": 1.11, "rev-vdW-DF2": 0.84, "optB88-vdW": 1.06, "HSE06-D3(BJ)": 1.26, "ωB97M-V": 1.13, "spread": "0.42 eV (38%)"}, "vibrations": "calculated and estimated", "log10_rate_per_molecule_per_second": {"r²SCAN+rVV10": [4.8, 6.9], "rev-vdW-DF2": [6.7, 8.0], "optB88-vdW": [0.9, 4.2, 6.4], "HSE06-D3(BJ)": [0.2, 3.6, 5.9], "ωB97M-V": [0.3, 3.7, 6.0]}, "notes_on_the_results": {"doubts": ["A stretch of its way has no located saddle, and a higher one may lie there.", "Its top has no imaginary vibration among the atoms that were moved, so it's very flat, or needs more of the face to move.", "The layer is crowded, in that its weakest molecule gains 0.5 eV less than a lone one in r²SCAN+rVV10. Any one molecule's loss can relieve that, so a fast loss may only thin the layer."]}}, "loss_by_H₂O": {"equation": "C₆H₆N* + H₂O → aniline + OH*", "doubts": ["Some of these results are doubtful; see the notes after them."], "reaction_energy_with_the_by_product_in_the_gas_eV": {"r²SCAN+rVV10": -0.2, "rev-vdW-DF2": -0.23, "optB88-vdW": -0.03, "HSE06-D3(BJ)": 0.04, "ωB97M-V": -0.04, "spread": "0.27 eV (135%)"}, "vibrations": "calculated", "log10_rate_per_molecule_per_second": {"r²SCAN+rVV10": [4.2, 4.4, 4.0], "rev-vdW-DF2": [3.8, 3.4, 3.1], "optB88-vdW": [4.4, 4.0, 3.7], "HSE06-D3(BJ)": [3.1, 2.9, 2.7], "ωB97M-V": [3.3, 3.4, 3.1]}, "notes_on_the_results": {"doubts": ["A stretch of its way has no located saddle, and a higher one may lie there.", "One of its bonds parts where no saddle was located, so its saddle is that of another stage.", "The layer is crowded, in that its weakest molecule gains 0.5 eV less than a lone one in r²SCAN+rVV10. Any one molecule's loss can relieve that, so a fast loss may only thin the layer."]}}, "notes_on_the_results": {"doubts": ["At 200 °C, with the inhibitor at 100 Pa and what it gives off at 0.1 Pa, this layer's free energy is about 1.2 eV a cell above that of the clean face, by r²SCAN+rVV10 and a lone molecule's thermal terms. So it would fill only with more of the inhibitor, or less of that gas."]}}}, "precursor_on_a_layer_with_one_molecule_missing": {"oxidised Cu": {"cell": "1.43 nm², with 175 atoms in the slab and its layer, 1×1 k-points and a cutoff of 540 eV", "whole_molecule": {"held_by": "no bond or hydrogen bond, going by distances", "shortest_distances_Å": {"its H to an inhibitor's H": 1.97}, "bader_charge_of_the_bound_molecule_e": 0.02, "binding_energy_eV": {"r²SCAN+rVV10": -0.92, "rev-vdW-DF2": -0.77, "optB88-vdW": -1.17, "HSE06-D3(BJ)": -1.01, "spread": "0.40 eV (43%)"}, "vibrations": "estimated", "desorption": {"log10_prefactor_per_second_at_250_C": 19.1, "log10_rate_constant_per_second": {"r²SCAN+rVV10": [9.4, 11.3, 12.5], "rev-vdW-DF2": [11.2, 12.7, "at once"], "optB88-vdW": [6.5, 8.9, 10.5], "HSE06-D3(BJ)": [8.4, 10.5, 11.9], "spread": [4.7, 3.8, null]}}}, "fastest_reaction_by_r²SCAN+rVV10_at_250_C": {"sort": "exchange of its NMe₂ with the face's O–H", "lengths_at_its_top_Å": {"O–H, parting": 1.58, "H–N, forming": 1.07}, "desorption_barrier_of_the_by_product_eV": "The products lie under 0.1 eV higher apart than where the path ended, which may be a strained state.", "vibrations": "calculated and estimated", "log10_prefactor_per_second_at_250_C": 8.8}, "other_reactions": [{"doubts": ["Its way in between the inhibitors wasn't followed all the way from the gas, and may have a higher point.", "Some of these results are doubtful; see the notes after them."], "notes_on_the_results": {"doubts": ["Its saddle wasn't followed down to the reactants and the products.", "The surface without what leaves was built afresh from the undisturbed layer, which gave a lower form than the search's own. No path to that form was searched.", "Other bonds changed too, or an inhibitor was pushed up, and the energies include that."]}}]}}, "comparison": {"about": "These are calculated steps on ideal slabs, and no forecast of whether or where a film grows, even where the methods agree. A rule that we built on such steps called 22 of 50 published cases of selective deposition rightly (44%), where always saying “no selectivity” gets 25. What follows comes from the same states as the rates above. The precursor's uptake is how often an empty site gains it for at least a second. Where the bound molecule stays that long, every collision is assumed to count, less any that a calculated saddle before that state turns back. Otherwise it's the collisions times the chance of its likeliest reaction that leaves its central atom there. It has a range where a product can fall back or carry that atom off, or where the whole molecule, if it ignored its neighbours, would fill most sites but leaves within a second, as the further step that uses that state up takes a second or no time. Where r²SCAN+rVV10 has a by-product leave within that second, its calculated exit is the further step, and gives no range. By our own criterion the inhibitor stays where a lone molecule takes the layer's form within 100 s at 100 Pa, and then can't return to the gas within a second. A form that loses an H to a metal, or an acidic one to a bare metallic nitride's N or a metal's adsorbed O (whose hop to the metal is assumed), stays instead unless it's over 0.2 eV uphill in free energy, with that H adsorbed or gone as H₂ at 0.1 Pa, and always where we lack the H's energy. The layer is then taken to be complete, unless heat removes one of its molecules, or takes one over the top of a scission on a metal (other than a β hydrogen's), within a second, which may only thin it, and the precursor then has no rate. Nor has it where a form that wouldn't last crosses such a top, or loses one of two fragments other than H, sooner than it returns to the gas. Otherwise, where no form stays the surface is taken to be clean, though a few molecules may still break there, and where only another form does, whose layer wasn't calculated, the precursor has no rate. A layer is full by our own cut-off on what a further molecule gains, and a missing molecule's site is as it was before the inhibitor came. Further bonds, cross-links and reactions of a molecule's leftover ligands are left out, and only a few sorts of loss were searched. A form that has given off a by-product is assumed not to return, though on a hydroxylated oxide it might, by taking a neighbouring OH's proton.", "the_inhibitor's_fate": {"oxidised Cu": {"r²SCAN+rVV10": ["stays", "stays", "stays"], "rev-vdW-DF2": ["stays", "stays", "stays"], "optB88-vdW": ["stays", "stays", "stays"], "HSE06-D3(BJ)": ["stays", "stays", "stays"]}, "HfO₂": {"r²SCAN+rVV10": ["thins or decomposes", "thins or decomposes", "thins or decomposes"], "rev-vdW-DF2": ["thins or decomposes", "thins or decomposes", "thins or decomposes"], "optB88-vdW": ["thins or decomposes", "thins or decomposes", "thins or decomposes"], "HSE06-D3(BJ)": ["thins or decomposes", "thins or decomposes", "thins or decomposes"], "ωB97M-V": ["reacts too slowly to stay", "thins or decomposes", "thins or decomposes"]}}, "at_250_C": {"the inhibitor": "By r²SCAN+rVV10, on oxidised Cu the inhibitor stays, and on HfO₂ it thins or decomposes. On HfO₂ heat removes a better-held molecule of the layer in very roughly 10^-5 s (C₆H₆N* + H* → aniline, +1.1 eV). What that leaves can differ from the calculated gap. On HfO₂ H₂O removes a better-held molecule of the layer in very roughly 10^-4 s (C₆H₆N* + H₂O → aniline + OH*, -0.2 eV). What that leaves can differ from the calculated gap."}}}